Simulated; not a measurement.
{"formula": "MgTe", "space_group": "P6_3mc", "property": "Seebeck coefficient against doping and temperature", "of": {"carriers": "holes"}, "method": {"name": "Boltzmann equation at a constant relaxation time, on r²SCAN's bands with spin–orbit coupling and without rVV10", "program": "The DFT code and BoltzTraP2 26.3.1", "known_error": "In our only tests with gaps over 1 eV in r²SCAN, on three oxides and TiCoSb, whose gaps reach 2.2 eV, it fell short of all 14 measured coefficients, typically by a third."}, "notes": ["BoltzTraP2 interpolated the bands from 81 k-points that symmetry leaves distinct, and misses further points near the edges by about 3 meV.", "Each mass is that of one parabolic band with as many holes and the same conductivity or Seebeck coefficient.", "The values without an axis are for grains of all orientations side by side.", "While one sign of carrier conducts, the coefficient depends on how the relaxation time changes with energy, and not on its length. The second set of values has scattering in proportion to the density of states, which in doped crystals missed measurements by more, nearly always falling short, and sometimes had the wrong sign.", "The highest power factor is sought among the dopings of 10¹⁷ to 10²¹ per cm³ that give the coefficient the carriers' own sign, and leave the Fermi level within 0.5 eV of the gap.", "Doping only moves the Fermi level in the static crystal's bands, which is crude at 10²¹ per cm³. Phonon drag and polarons are left out, and whether the crystal can be so doped or so heated isn't calculated.", "The remaining notes are on the crystal's structure and ground state.", "The gap in r²SCAN+rVV10 is typically 20 to 30% too narrow, by our tests.", "With spin–orbit coupling a gap in r²SCAN+rVV10 is usually too narrow, so it needn't be nearer the real one than the gap without."], "structure": {"cell": {"a": 4.559, "c": 7.426}, "sites": [["Mg", "2b", "1/3", "2/3", 0], ["Te", "2b", "1/3", "2/3", 0.3762]], "relaxed_in": "r²SCAN+rVV10", "starting_structure": "a measured one from the Crystallography Open Database"}, "values": {"net_doping_per_cm3": [1e+18, 1e+19, 1e+20, 1e+21], "seebeck_coefficient_microvolt_per_K": {"300 K": [557, 360, 174, 50], "600 K": [647, 449, 255, 94], "900 K": [700, 502, 306, 131]}, "seebeck_coefficient_with_scattering_by_density_of_states_microvolt_per_K": {"300 K": [508, 313, 134, 28], "600 K": [597, 399, 208, 55], "900 K": [646, 448, 253, 80]}, "seebeck_coefficient_by_axis_microvolt_per_K": {"a": {"300 K": [560, 362, 176, 50], "600 K": [650, 452, 258, 97], "900 K": [704, 506, 310, 136]}, "c": {"300 K": [554, 356, 170, 49], "600 K": [643, 445, 251, 89], "900 K": [694, 495, 300, 121]}}, "conductivity_over_relaxation_time_1e18_per_ohm_m_s": {"300 K": [0.024, 0.24, 2.4, 22], "600 K": [0.023, 0.23, 2.3, 21], "900 K": [0.022, 0.22, 2.2, 20]}, "conductivity_over_relaxation_time_by_axis_1e18_per_ohm_m_s": {"a": {"300 K": [0.022, 0.22, 2.2, 21], "600 K": [0.022, 0.22, 2.2, 21], "900 K": [0.021, 0.21, 2.1, 20]}, "c": {"300 K": [0.028, 0.28, 2.8, 24], "600 K": [0.026, 0.26, 2.6, 23], "900 K": [0.024, 0.24, 2.4, 22]}}, "fermi_level_below_the_valence_band_top_eV": {"300 K": [-0.1, -0.04, 0.03, 0.21], "600 K": [-0.26, -0.14, -0.01, 0.2], "900 K": [-0.44, -0.26, -0.07, 0.18]}, "conductivity_mass_in_electron_masses": {"300 K": [1.2, 1.2, 1.2, 1.3], "600 K": [1.2, 1.2, 1.2, 1.3], "900 K": [1.3, 1.3, 1.3, 1.4]}, "seebeck_mass_in_electron_masses": {"300 K": [1.6, 1.6, 1.6, 1.7], "600 K": [1.6, 1.6, 1.6, 1.7], "900 K": [1.7, 1.7, 1.7, 1.7]}, "highest_power_factor_over_relaxation_time_1e10_W_per_m_K2_s": {"300 K": 7.5, "600 K": 20, "900 K": 35}, "doping_at_that_power_factor_per_cm3": {"300 K": 2e+20, "600 K": 5e+20, "900 K": 8e+20}, "seebeck_coefficient_at_that_power_factor_microvolt_per_K": {"300 K": 136, "600 K": 137, "900 K": 146}, "gap_of_these_bands_eV": 2.96}, "ground_state": {"method": "r²SCAN+rVV10", "program": "dft", "energy_above_hull_meV_per_atom": 0, "magnetic_order": "none"}, "notes_on_the_results": {"notes": ["The bands have a gap of 2.96 eV, against a gap of 3.22 eV without spin–orbit coupling.", "Within 0.3 eV of their top, the valence bands have maxima at Γ (one valley, shared by 2 bands) and at A (one valley, with one spin, 0.27 eV lower). Valleys with a barrier of under 15 meV between them count as one. Where the coupling parts the spins, a valley that is named for a point may lie beside it."]}, "run_times": {"this_property": ["r²SCAN single point, 2 runs (4 atoms): 2 s (75 k-points) and 3 s (320 k-points) on 4 vCPUs (AMD EPYC).", "r²SCAN single point with band energies, 2 runs (4 atoms, 75 k-points): 2 s (bands at 3 k-points) and 5 s (bands at 60 k-points) on 4 vCPUs (AMD EPYC).", "r²SCAN+SOC single point with band energies, 2 runs (4 atoms, 75 k-points): 11 s (bands at 13 k-points) and 17 s (bands at 30 k-points) on 4 vCPUs (AMD EPYC).", "r²SCAN+SOC single point with band energies (4 atoms, 75 k-points, bands at 70 k-points): 13 s on 16 vCPUs (Intel Xeon).", "BoltzTraP2, band interpolation and Boltzmann transport (4 atoms, 14 bands, 81 irreducible k-points): 7 s on 4 vCPUs (AMD EPYC).", "BoltzTraP2, band interpolation and search for valleys (4 atoms, 14 bands, 81 irreducible k-points): 3 s on 4 vCPUs (AMD EPYC).", "Together these used 6.8 vCPU-minutes."]}}